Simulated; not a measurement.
{"formula": "Ba2YBiO6", "space_group": "Fm-3m", "property": "surface energy and band edges", "of": {"face": "(1 1 1)", "termination": "half a plane of Y, with BaO3 at 1.27 Å beneath it as cut"}, "method": {"name": "r²SCAN on a slab", "program": "dft"}, "notes": ["The cut leaves half of one plane on each side, and a face that ends in a whole plane can have very different values.", "The cut breaks 18.7 Ba–O (3.04 Å) and 9.4 Y–O (2.21 Å) bonds per nm², for the two new faces together.", "The slab is bare and stoichiometric. A learned potential (PET-OMat) chose its cut and starting positions, from which r²SCAN relaxed it, with its middle held.", "The values leave out spin–orbit coupling.", "The remaining notes are on the crystal's structure and ground state.", "A real form can lie above another if it is made at high pressure or temperature. DFT can also misrank two forms, as r²SCAN puts rutile above anatase, and hcp Co above bcc.", "The gap in r²SCAN is typically 20 to 30% too narrow, by our tests."], "caution": "Some of these results are doubtful; see the notes after them.", "structure": {"cell": {"a": 8.604}, "sites": [["Ba", "8c", 0.25, 0.25, 0.25], ["Y", "4a", 0, 0, 0], ["Bi", "4b", 0.5, 0.5, 0.5], ["O", "24e", 0.2571, 0, 0]], "relaxed_in": "r²SCAN", "starting_structure": "a measured one from the Crystallography Open Database", "slab": {"atoms": 100, "thickness_A": 24.8, "surface_cell": {"a": 6.08, "b": 10.54, "gamma": 90.0}}}, "values": {"surface_energy_J_per_m2": null, "ionisation_energy_eV": null, "electron_affinity_eV": null}, "ground_state": {"method": "r²SCAN", "program": "dft", "energy_above_hull_meV_per_atom": 7, "magnetic_order": "none"}, "notes_on_the_results": {"notes": ["More than 3.5 Å below the face, neighbouring atoms move 0.5 Å against each other as the slab relaxes, so it may no longer be a piece of this crystal. So its figures are unreliable, and none is given as a value.", "The remaining notes are on the crystal's structure and ground state.", "The crystal lies 7 meV per atom above another structure of this formula, one built by analogy with a form of Ba₂TbBiO₆, in space group C2/m."], "on_the_method": {"known_error": "None applies, since it gives no value."}}, "run_times": {"this_property": ["The learned potential PET-OMat, first guess at the structure, which DFT may not use (10 atoms): 9 s on 4 vCPUs (AMD EPYC).", "The learned potential PET-OMat, screening and relaxations of candidate slabs, 3 runs (at most 128 atoms): from 84 s (1 face) to 4.2 min (8 faces) on 16 vCPUs (Intel Xeon), summing to 8.0 min.", "r²SCAN single point, 12 runs: from 17 s (40 atoms, 12 k-points, cell with vacuum) to 3.2 min (100 atoms, 54 k-points, cell with vacuum) on 16 vCPUs (AMD EPYC), summing to 9.7 min.", "r²SCAN single point, 9 runs: from 8 s (10 atoms, 80 k-points) to 57 s (10 atoms, 1,134 k-points) on 4 vCPUs (AMD EPYC), summing to 3.4 min.", "r²SCAN relaxation in a fixed cell, 9 runs (cell with vacuum): from 17 s (30 atoms, 9 k-points, 7 steps) to 5.4 min (100 atoms, 24 k-points, 8 steps) on 16 vCPUs (AMD EPYC), summing to 11 min.", "r²SCAN single point with band energies, 3 runs (cell with vacuum): from 41 s (50 atoms, 25 k-points, bands at 10 k-points) to 96 s (100 atoms, 8 k-points, bands at 14 k-points) on 16 vCPUs (AMD EPYC), summing to 3.1 min.", "r²SCAN single point with band energies (10 atoms, 4×4×4 k-mesh, bands at 1 k-point): 6 s on 4 vCPUs (AMD EPYC).", "HSE06 single point (10 atoms, 4×4×4 k-mesh): 13 s on 16 vCPUs (AMD EPYC).", "HSE06 single point, 3 runs (cell with vacuum): from 3.5 min (30 atoms, 9 k-points) to 4.1 h (60 atoms, 8 k-points) on 16 vCPUs (AMD EPYC), summing to 4.3 h.", "Together these used 78 vCPU-hours.", "These runs were for 5 cuts of its faces together."]}}